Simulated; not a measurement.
{"formula": "K3La(PO4)2", "space_group": "P2_1/m", "property": "relaxed structure and formation energy", "method": {"name": "r²SCAN", "program": "dft", "known_error": "On oxides and halides in our tests, it missed measured formation enthalpies by 0.07 eV per atom and volumes by 1% on average. Its competing phases and elements may have used any of our builds. Put on one zero, their energies agreed within 0.13 meV per atom in nine of ten, but about one magnetic run in fifty ended in another state."}, "notes": ["A learned potential took the relaxation's first steps, and DFT finished it. No distortion of lower symmetry was looked for, except any that an order of spins or orbitals brings, so the crystal may be unstable against one.", "The hull is built from a list of measured and predicted phases of these elements, in the same method. Most of those were relaxed by a learned potential and then loosely by DFT, which in a few left the potential's cell as it was.", "A label such as K1 counts that element's sites, in the structure's order.", "The formation energy is relative to bcc K, double hcp La, black P (measured enthalpies usually start from red P or else from white P, which lies higher) and O₂ molecules.", "Our list of phases has no other structure of this formula, so none was compared.", "The gap in r²SCAN is typically 20 to 30% too narrow, by our tests."], "structure": {"cell": {"a": 7.483, "b": 5.66, "c": 9.66, "beta": 90.86}, "sites": [["K", "2e", 0.0095, 0.25, 0.1898], ["K", "2e", 0.3003, 0.25, 0.9165], ["K", "2e", 0.8614, 0.25, 0.5956], ["La", "2e", 0.5081, 0.25, 0.2931], ["P", "2e", 0.2971, 0.25, 0.5749], ["P", "2e", 0.7394, 0.25, 0.9153], ["O", "2e", 0.2149, 0.25, 0.4268], ["O", "2e", 0.5027, 0.25, 0.5609], ["O", "2e", 0.6827, 0.25, 0.0689], ["O", "2e", 0.9419, 0.25, 0.9013], ["O", "4f", 0.2376, 0.0268, 0.6536], ["O", "4f", 0.3403, 0.5275, 0.1566]], "relaxed_in": "r²SCAN", "before_relaxation": {"source": "a calculated one from the Materials Project", "space_group": "P2_1/m", "cell": {"a": 7.612, "b": 5.741, "c": 9.738, "beta": 91.24}, "sites": [["K", "2e", 0.0077, 0.25, 0.1903], ["K", "2e", 0.2958, 0.25, 0.9157], ["K", "2e", 0.8583, 0.25, 0.5945], ["La", "2e", 0.507, 0.25, 0.2919], ["P", "2e", 0.3006, 0.25, 0.5731], ["P", "2e", 0.7357, 0.25, 0.9148], ["O", "2e", 0.216, 0.25, 0.4255], ["O", "2e", 0.5038, 0.25, 0.5565], ["O", "2e", 0.682, 0.25, 0.0688], ["O", "2e", 0.9366, 0.25, 0.9005], ["O", "4f", 0.2436, 0.028, 0.653], ["O", "4f", 0.3437, 0.5283, 0.1571]]}}, "values": {"formation_energy_eV_per_atom": -2.826, "energy_above_hull_meV_per_atom": 0, "cohesive_energy_eV_per_atom": 5.4, "band_gap_eV": 5.29, "gap_is_direct": true, "least_direct_gap_eV": 5.29, "density_g_per_cm3": 3.62, "volume_Å3_per_atom": 14.61, "magnetic_order": "none", "dimensions_of_bonding": 3, "is_polar": false, "nearest_neighbours_Å": {"P–O": 1.52, "La–O": 2.39, "K–O": 2.68}, "neighbours": {"K1": "9 O at 2.69 to 2.99 Å", "K2": "10 O at 2.68 to 3.20 Å [3 more O at 3.77 to 3.81 Å]", "K3": "11 O at 2.70 to 3.13 Å", "La": "7 O at 2.39 to 2.59 Å [2 more O at 3.16 Å]", "P1 and P2": "4 O at 1.52 to 1.55 Å", "O1, O5 and O6": "1 P at 1.54 to 1.55 Å, 1 La at 2.39 to 2.56 Å and 4 K at 2.74 to 3.13 Å", "O2": "1 P at 1.55 Å, 1 La at 2.59 Å and 1 K at 2.70 Å", "O3": "1 P at 1.55 Å, 1 La at 2.55 Å and 4 K (1 at 2.69, 2 at 2.84 and 1 at 3.20 Å)", "O4": "1 P at 1.52 Å and 5 K at 2.68 to 3.01 Å"}, "shortest_distances_of_other_pairs_Å": {"K–P": 3.23, "K–K": 3.45, "K–La": 3.78}, "lowest_mixture_of_other_formulas": [{"formula": "K3PO4", "space_group": "Pnma", "share_of_atoms": 0.571, "formation_energy_eV_per_atom": -2.393, "structure_is_from": "the Materials Project"}, {"formula": "LaPO4", "space_group": "P2_1/c", "share_of_atoms": 0.429, "formation_energy_eV_per_atom": -3.298, "structure_is_from": "the Materials Project"}], "energy_above_that_mixture_meV_per_atom": -45}, "notes_on_the_results": {"notes": ["Through its 7 O, La shares an edge with 1 P, and corners with 5 P. Through its 4 O, P1 shares an edge with 1 La, and corners with 2 La. Through its 4 O, P2 shares corners with 3 La. That count leaves out K.", "The relaxed crystal is itself among the listed phases, one from the Materials Project, and the Materials Project or the COD lists a sample in its space group.", "No moments survive from a start with parallel spins.", "The band gap is direct, at the zone-boundary point k = (0.5, 0, 0). The valence bands are as high at a point near k = (0, 0.43, 0.5), to within 0.01 eV. Here k is in the reciprocal axes of the conventional cell."]}, "run_times": {"relaxation_and_ground_state": ["The learned potential PET-MAD, first guess at the structure, which DFT may not use (28 atoms): 15 s on 4 vCPUs (AMD EPYC).", "r²SCAN single point, 2 runs (28 atoms): 6 s (24 k-points, spin-polarised) and 7 s (90 k-points) on 16 vCPUs (AMD EPYC).", "r²SCAN relaxation (28 atoms, 24 k-points, 6 steps): 10 s on 16 vCPUs (AMD EPYC).", "r²SCAN single point with band energies, 2 runs (28 atoms, 24 k-points): 8 s (bands at 36 k-points) and 24 s (bands at 74 k-points) on 16 vCPUs (AMD EPYC).", "r²SCAN single point with band energies (28 atoms, 24 k-points, bands at 9 k-points): 13 s on 4 vCPUs (AMD EPYC).", "Together these used 17 vCPU-minutes."]}}